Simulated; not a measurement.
{"formula": "MnCo", "space_group": "Pm-3m", "property": "plasma frequency and Fermi velocity", "method": {"name": "r²SCAN", "program": "The DFT code and BoltzTraP2 26.3.1", "known_error": "In our tests on 28 metals, its plasma frequencies missed the measured ones by 13% in the median and were mostly too high, most of all in the magnets Fe and FeSn, at 1.7 and 2.6 times the measured."}, "notes": ["BoltzTraP2 interpolated the bands from 1794 irreducible k-points. The sums over the Fermi surface are at 300 K, without spin–orbit coupling. The plasma frequency is Drude's, unscreened. All electrons are taken to have one mean free path λ, which isn't calculated. Correlations that make electrons heavier are left out.", "These are the figures of the magnetic order that is given, and can change much with that order.", "The remaining notes are on the crystal's structure and ground state.", "r²SCAN puts the magnetic metals Cr, Fe and Co too low in energy beside many of their compounds, so one that has been made can seem unstable, most of all where that element is among its competing phases.", "r²SCAN can give a metal moments that are too large, or that the real one lacks, and can choose the wrong order.", "r²SCAN's large moments on Mn made several metals' volumes over 5% too large in our tests."], "caution": "The crystal's structure or ground state is in some doubt; see the notes after the results.", "values": {"plasma_frequency_eV": 5.43, "rms_fermi_velocity_1e5_m_per_s": 4.18, "resistivity_times_mean_free_path_1e-16_ohm_m2": 7.63, "spin_polarisation_of_current_percent": 85}, "structure": {"cell": {"a": 2.841}, "sites": [["Mn", "1a", 0, 0, 0], ["Co", "1b", 0.5, 0.5, 0.5]], "relaxed_in": "r²SCAN", "starting_structure": "a calculated one from the Alexandria database"}, "ground_state": {"method": "r²SCAN", "program": "dft", "energy_above_hull_meV_per_atom": 71, "magnetic_order": "ferromagnetic"}, "notes_on_the_results": {"notes": ["The mean plasma frequency is 5.21 eV for the majority spin and 1.51 eV for the minority spin, which add in squares. In these sums the two spins have 0.68 and 0.06 states per eV and atom, with root-mean-square velocities of 4.18 and 4.21 × 10⁵ m/s. With one relaxation time, the current's spin polarisation is 85%, in favour of the majority spin.", "The remaining notes are on the crystal's structure and ground state.", "The crystal's relaxation moved far from the starting structure.", "The crystal's relaxation began in space group P4/mmm with 2 atoms in the primitive cell, and ended within 0.03 Å of the higher symmetry of space group Pm-3m."]}, "run_times": {"this_property": ["r²SCAN single point with band energies, 6 runs (2 atoms, 9,248 k-points, spin-polarised): from 24 s (bands at 292 k-points) to 37 s (bands at 320 k-points) on 4 vCPUs (Intel Xeon), summing to 3.0 min.", "BoltzTraP2, band interpolation and Boltzmann transport, 3 runs (2 atoms, 5 bands): from 12 s (292 irreducible k-points) to 30 s (1,794 irreducible k-points) on 4 vCPUs (Intel Xeon), summing to 55 s.", "Together these used 16 vCPU-minutes."]}}